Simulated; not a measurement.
{"formula": "MgBeSe2", "space_group": "Cm", "property": "orbital make-up of the electronic states", "method": {"name": "r²SCAN, with Löwdin's projections of the states", "program": "our DFT code", "known_error": "In our tests on 61 crystals, our DFT code and VASP agreed within 0.05 eV on a centre and 1 point on a share nine times in ten, but another choice of orbitals often changes a share by 10 to 60% of itself, and typically moves a centre by 0.1 eV, or by 0.3 for an early metal's d and 0.7 for a metal's p."}, "notes": ["Our DFT code projects the states on free atoms' orbitals, made orthogonal by Löwdin's method, and our own script averages over energy, so counts and shares are approximate.", "A shell's centre is the mean energy of the middle 80% of its filled states, over all its element's atoms, and its marks are the means around their 10% and 90% points. Its count includes its share of the bonds, so a formally empty shell has one too.", "Energies are from the valence-band top, and states are counted down to −17 eV. A shell may have gaps between its marks, so its centre is a mean and needn't be a level. Weight in a distant band can pull a mark far out, and the centre too.", "The shares of the highest filled and the lowest empty state are means over any states that are degenerate with them. Those within 0.3 eV can differ, since a flatter band nearby can outweigh that state.", "These states are calculated without spin–orbit coupling, which would split Se 4p.", "The remaining notes are on the crystal's structure and ground state.", "The gap in r²SCAN is typically 20 to 30% too narrow, by our tests."], "caution": "Some of these results are doubtful; see the notes after them.", "structure": {"cell": {"a": 12.912, "b": 3.875, "c": 6.926, "beta": 99.02}, "sites": [["Mg", "2a", 0, 0, 0], ["Mg", "2a", 0.241, 0, 0.7266], ["Be", "2a", 0.4894, 0, 0.4793], ["Be", "2a", 0.748, 0, 0.2476], ["Se", "2a", 0.2002, 0, 0.0782], ["Se", "2a", 0.4404, 0, 0.7742], ["Se", "2a", 0.6658, 0, 0.5121], ["Se", "2a", 0.9247, 0, 0.323]], "relaxed_in": "r²SCAN", "starting_structure": "a calculated one from the Alexandria database"}, "values": {"filled_shells": {"Se 4p": {"electrons_per_atom": 4.9, "centre_eV": -2.07, "lower_mark_eV": -4.1, "upper_mark_eV": -0.6}}, "shares_within_0.3_eV_of_the_valence_band_top_percent": {"Se 4p": 97, "the rest": 3}, "shares_within_0.3_eV_of_the_conduction_band_bottom_percent": {"Se 4p": 3, "the rest": 97}, "shares_of_the_highest_filled_state_percent": {"Se 4p": 98, "the rest": 2}, "shares_of_the_lowest_empty_state_percent": {"Se 4p": 3, "the rest": 97}}, "ground_state": {"method": "r²SCAN", "program": "our DFT code", "energy_above_hull_meV_per_atom": 60, "magnetic_order": "none"}, "notes_on_the_results": {"notes": ["The rest of the states lies in shells that aren't named, such as most elements' outer s, or in no orbital, as between the atoms. At the conduction-band bottom it is so large that the named shells are a poor description. Most metals' empty p shells aren't projected on, so their neighbours' counts and shares take in part of that weight."]}, "run_times": {"this_property": ["Our DFT code, r²SCAN single point with density of states (8 atoms, 196 k-points, 1,800-point k-mesh for the density of states): 33 s on 16 vCPUs (AMD EPYC)."]}}